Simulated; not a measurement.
{"property": "cleavage", "host": "Ir", "host_structure": "fcc", "plane": "(3 1 0)", "series": ["The cleavage of fcc Ir", "The cleavage of fcc crystals on (3 1 0)"], "definition": "The work of separation is the energy to part the crystal at a cut, per unit area, and so is the sum of the two new faces' energies. The rigid one moves the two sides apart with no atom relaxed, and the traction is its slope with the opening. The cut is the one with the lowest relaxed work that was found in the plane's own cell, and the lowest work also counts any wider cell that was searched. Griffith's toughness is the stress intensity at which a sharp mode-I crack on this plane releases the lowest work, by anisotropic elasticity in plane strain. It is given as a range over the directions of the crack's front. It leaves out lattice trapping and plastic flow, so a ductile metal's real toughness is far higher. The z axis is the plane's normal, so a slab's upper face is (3 1 0).", "method": "r²SCAN in VASP 6.6.1 (a patched build), on 26 atoms that are 15.8 Å thick, in a cell of 3.84 × 6.08 Å, with about 12.5 Å of vacuum once they're apart. The learned potential PET-MAD ranked 1 cut of the plane's own cell, and searched the lowest for other forms, in 32 relaxations from shakes and bursts of heat. It searched 3 doubled cells likewise, for reconstructions and stepped cuts, in 165 more. r²SCAN then relaxed the starts that are listed, and every value and structure here is DFT's. No atom was added or removed, and a reconstruction of a longer period would be missed. Proposed forms in which a layer peels off, or a whole dense plane of a clean face slides onto other sites, were left out, since in a metastable crystal they begin another phase. The slab's middle, with 6 of its atoms, was held as in the crystal. The rest was relaxed on 50 k-points, and the energy is on 128 k-points, with Methfessel–Paxton smearing of 0.16 eV and, where its faces differ, a dipole correction. A relaxation had that only if the slab has a gap and its two vacuum levels differ by over 1 eV. The closed cell has the same points in the plane, and its cut was opened by lengthening its third vector, with fewer points along that as it opens, which can move the curve's tail by up to 3% of the work. All values are from plane waves to 600 eV and the PAW dataset Ir_sv_GW. Stresses were corrected for the basis's Pulay stress. Moments, parallel on each face, were tried on any d elements among the atoms that lose bonds. A magnetic state is given if it's over 4 meV lower, so where moments are just setting in, a traction can be too high by a few per cent of the peak. PBEsol, RPBE and r²SCAN+rVV10 repeated the key energies, and the traction at r²SCAN's peak, as single points on its structures, strained to their own lattices, but for r²SCAN+rVV10, which is on r²SCAN's. The other functionals had the starting moments of r²SCAN's magnetic states, and tried no others. Bader's charges are from critic2. Neighbours are listed out to 3.32 Å, or to 1.22 times the nearest one's distance if that is more, and gaps are those on the k-mesh. There is no spin–orbit coupling, zero-point motion or temperature.", "known_errors": "The main method missed its check against published measurements, most of them taken from abstracts or at second hand: Griffith's toughness was off by 64% (1.3 MPa√m) at the median of 12 measured planes of metallic crystals, and too low in 9, as plastic flow adds to the real one, and the order was right in 60% of the pairs whose measurements differ by over 30%. The plane of lowest toughness was one that is seen to cleave most readily in 36 of 47 crystals. In a sample of planes, a finer k-mesh or a thicker slab moved the work by under 1%, but by 3% where a face reconstructs deeply. Single points in a second code, our DFT code, on the same structures gave most works within 2%, and all within about 4%. With dispersion a slab still attracts its images: twice the vacuum raised such functionals' works by up to 0.013 J/m², which is 3% of a layered crystal's. A harder search of the wider cells was then added wherever a wider form competes, except in metallic elements, but such a plane may have a still lower one. The traction is that of the cut of the lowest rigid work, and on the learned potential another cut's peak is over 10% lower in 4% of planes.", "rigid_work_of_separation_J_per_m2": {"r2SCAN": 7.12, "PBEsol": 7.5, "RPBE": 5.97, "r2SCAN+rVV10": 8.04}, "relaxed_work_of_separation_J_per_m2": {"r2SCAN": 6.68, "PBEsol": 7.07, "RPBE": 5.6, "r2SCAN+rVV10": 7.57}, "relaxed_work_of_separation_in_a_wider_cell_J_per_m2": {"r2SCAN": 6.57, "PBEsol": 6.97, "RPBE": 5.5, "r2SCAN+rVV10": 7.48}, "agreement_on_the_lowest_work": "The methods span 1.98 J/m², or 30% of their mean size.", "peak_traction_GPa": {"r2SCAN": 43.5, "PBEsol": 45.6, "RPBE": 38.1, "r2SCAN+rVV10": 46.0}, "agreement_on_the_traction": "The methods span 7.9 GPa, or 18% of their mean size.", "opening_at_the_peak_r2SCAN_ang": 0.51, "Griffith_toughness_r2SCAN_MPa_sqrt_m": [1.99, 2.03], "stiffness_along_the_normal_r2SCAN_GPa": 665, "cut": {"bonds_broken_in_the_cell": "14 Ir–Ir of 2.72 Å", "outermost_atoms": "1 Ir on both faces", "gap_between_its_atomic_planes_ang": 0.61, "bonds_broken_per_nm2": 59.9, "rigid_work_per_broken_bond_r2SCAN_eV": 0.74}, "perfect_crystal_r2SCAN": {"space_group": "Fm-3m (225)", "conventional_cell_to_which_the_indices_refer": {"a_ang": 3.843}, "atoms": [{"element": "Ir", "neighbours_ang": "12 Ir at 2.718", "bader_charge_e": 0.0}]}, "rigid_opening_r2SCAN": {"columns": ["opening_ang", "energy_J_per_m2", "traction_GPa"], "rows": ["0 | 0.0 | 0.07", "0.15 | 0.217 | 26.1", "0.3 | 0.717 | 38.9", "0.45 | 1.342 | 43.2", "0.51 | 1.603 | 43.5", "0.6 | 1.992 | 42.9", "0.8 | 2.818 | 39.4", "1.05 | 3.735 | 33.8", "1.4 | 4.785 | 26.3", "1.9 | 5.844 | 16.3", "2.6 | 6.624 | 7.01", "3.6 | 7.009 | 1.75", "apart | 7.119 | –"]}, "starts_on_the_coarser_mesh_r2SCAN": [{"start": "the rigid cut", "work_J_per_m2": 6.68, "ended": "as the one given"}, {"start": "a shake of the best", "work_J_per_m2": 6.68}, {"start": "the potential's lowest", "cells": 2, "cut": "another, which is stepped", "work_J_per_m2": 6.57, "ended": "as the one given"}], "relaxed_slab_r2SCAN": {"work_function_eV": 5.19, "outermost_atoms_of_either_face": [{"element": "Ir", "depth_ang": 0.0, "moved_outwards_ang": -0.18, "moved_sideways_ang": 0.02, "neighbours_ang": "3 Ir at 2.581, 3 Ir at 2.672", "bader_charge_e": -0.07}, {"element": "Ir", "depth_ang": 0.54, "moved_outwards_ang": -0.11, "moved_sideways_ang": 0.03, "neighbours_ang": "3 Ir at 2.640, 1 Ir at 2.657, 2 Ir at 2.669, 2 Ir at 2.718", "bader_charge_e": -0.06}, {"element": "Ir", "depth_ang": 1.07, "moved_outwards_ang": -0.03, "moved_sideways_ang": 0.0, "neighbours_ang": "2 Ir at 2.678, 5 Ir at 2.691, 2 Ir at 2.718", "bader_charge_e": -0.03}, {"element": "Ir", "depth_ang": 1.6, "moved_outwards_ang": 0.04, "moved_sideways_ang": 0.01, "neighbours_ang": "2 Ir at 2.583, 1 Ir at 2.639, 3 Ir at 2.692, 2 Ir at 2.741, 3 Ir at 2.765", "bader_charge_e": 0.04}, {"element": "Ir", "depth_ang": 2.27, "moved_outwards_ang": -0.02, "moved_sideways_ang": 0.04, "neighbours_ang": "1 Ir at 2.577, 2 Ir at 2.640, 2 Ir at 2.680, 4 Ir at 2.719, 1 Ir at 2.739, 2 Ir at 2.765", "bader_charge_e": 0.07}], "structure": {"cell_ang": [[3.843, 0.0, 0.0], [0.0, 6.077, 0.0], [0.0, 0.0, 27.7]], "atoms_ang": ["Ir 1.922 1.847 6.429", "Ir 3.843 3.619 6.970", "Ir 5.765 5.468 7.498", "Ir 7.687 7.279 8.029", "Ir 9.609 9.151 8.696", "Ir 11.530 10.983 9.294", "Ir 13.452 12.764 9.893", "Ir 15.374 14.589 10.506", "Ir 17.296 16.415 11.103", "Ir 19.217 18.236 11.730", "Ir 21.139 20.054 12.327", "Ir 23.061 21.877 12.935", "Ir 24.982 23.700 13.542", "Ir 26.904 25.524 14.150", "Ir 28.826 27.347 14.758", "Ir 30.748 29.170 15.366", "Ir 32.669 30.988 15.963", "Ir 34.591 32.809 16.590", "Ir 36.513 34.635 17.187", "Ir 38.435 36.460 17.800", "Ir 40.356 38.241 18.399", "Ir 42.278 40.073 18.997", "Ir 44.200 41.945 19.663", "Ir 46.122 43.756 20.195", "Ir 48.043 45.605 20.722", "Ir 49.965 47.377 21.263"]}}, "slab_in_the_wider_cell_r2SCAN": {"cell": "7.19 × 7.19 Å at 115°", "sort": "a stepped cut, which shares the atoms otherwise between the sides", "work_function_eV": 5.28, "outermost_atoms_of_either_face": [{"element": "Ir", "depth_ang": 0.0, "neighbours_ang": "1 Ir at 2.559, 2 Ir at 2.584, 3 Ir at 2.655", "bader_charge_e": -0.1}, {"element": "Ir", "depth_ang": 0.51, "neighbours_ang": "3 Ir at 2.622, 1 Ir at 2.632, 1 Ir at 2.653, 1 Ir at 2.691, 1 Ir at 2.709", "bader_charge_e": -0.05}, {"element": "Ir", "depth_ang": 0.98, "neighbours_ang": "2 Ir at 2.659, 2 Ir at 2.681, 2 Ir at 2.709, 1 Ir at 2.735, 2 Ir at 2.768", "bader_charge_e": -0.09}, {"element": "Ir", "depth_ang": 1.09, "neighbours_ang": "1 Ir at 2.632, 5 Ir at 2.657, 2 Ir at 2.691", "bader_charge_e": -0.01}, {"element": "Ir", "depth_ang": 1.55, "neighbours_ang": "1 Ir at 2.584, 1 Ir at 2.632, 1 Ir at 2.654, 1 Ir at 2.683, 2 Ir at 2.697, 1 Ir at 2.749, 2 Ir at 2.770, 1 Ir at 2.791", "bader_charge_e": 0.01}], "structure": {"cell_ang": [[3.843, -6.077, 0.0], [3.843, 6.077, 0.0], [0.0, 0.0, 28.3]], "atoms_ang": ["Ir 1.923 1.823 6.490", "Ir 7.729 3.625 6.999", "Ir 3.803 3.625 6.999", "Ir 9.610 5.460 7.581", "Ir 5.766 5.431 7.470", "Ir 11.480 7.286 8.040", "Ir 7.739 7.286 8.040", "Ir 13.453 9.136 8.730", "Ir 9.610 9.116 8.635", "Ir 15.405 10.977 9.293", "Ir 11.501 10.977 9.293", "Ir 17.297 12.772 9.895", "Ir 13.453 12.787 9.897", "Ir 19.223 14.587 10.501", "Ir 15.370 14.587 10.501", "Ir 21.140 16.409 11.113", "Ir 17.297 16.418 11.101", "Ir 23.051 18.237 11.714", "Ir 19.229 18.237 11.714", "Ir 24.984 20.054 12.327", "Ir 21.140 20.054 12.327", "Ir 26.905 21.877 12.934", "Ir 23.062 21.877 12.934", "Ir 28.827 23.701 13.542", "Ir 24.984 23.701 13.542", "Ir 30.749 25.524 14.150", "Ir 26.905 25.524 14.150", "Ir 32.670 27.347 14.758", "Ir 28.827 27.347 14.758", "Ir 34.592 29.170 15.365", "Ir 30.749 29.170 15.365", "Ir 36.514 30.993 15.973", "Ir 32.670 30.993 15.973", "Ir 38.425 32.810 16.586", "Ir 34.603 32.810 16.586", "Ir 40.357 34.629 17.199", "Ir 36.514 34.638 17.187", "Ir 42.284 36.460 17.799", "Ir 38.431 36.460 17.799", "Ir 44.201 38.260 18.403", "Ir 40.357 38.275 18.405", "Ir 46.153 40.070 19.006", "Ir 42.249 40.070 19.006", "Ir 48.044 41.931 19.665", "Ir 44.201 41.911 19.570", "Ir 49.915 43.761 20.259", "Ir 46.174 43.761 20.259", "Ir 51.888 45.617 20.830", "Ir 48.044 45.587 20.719", "Ir 53.851 47.422 21.301", "Ir 49.925 47.422 21.301", "Ir 55.731 49.224 21.810"]}}, "run_times": ["r²SCAN relaxation of the crystal, in VASP (1 atoms): 229 s on 16 vCPUs (AMD EPYC).", "a search of cuts and their faces on the learned potential PET-MAD (26 atoms): 116 s on 16 vCPUs (Intel Xeon).", "r²SCAN relaxation of a slab, in VASP, 3 runs (26 to 52 atoms): 2,154 to 4,666 s each on 32 vCPUs (AMD EPYC).", "r²SCAN trial of moments, in VASP, 2 runs (26 to 52 atoms): 3,144 to 9,004 s each on 32 vCPUs (AMD EPYC).", "r²SCAN relaxation of a slab, from a shake, in VASP (26 atoms): 2,274 s on 32 vCPUs (AMD EPYC).", "r²SCAN single point of the closed cell, in VASP (26 atoms): 1,964 s on 32 vCPUs (AMD EPYC).", "r²SCAN single point of a slab, in VASP, 4 runs (26 to 52 atoms): 1,576 to 10,062 s each on 32 vCPUs (AMD EPYC, Intel Xeon).", "r²SCAN single point of a partly opened cut, in VASP, 11 runs (26 atoms): 1,740 to 3,340 s each on 32 vCPUs (AMD EPYC, Intel Xeon).", "PBEsol relaxation of the crystal, in VASP (1 atoms): 30 s on 16 vCPUs (AMD EPYC).", "PBEsol single point of the closed cell, in VASP (26 atoms): 769 s on 32 vCPUs (AMD EPYC).", "PBEsol single point of a slab, in VASP, 4 runs (26 to 52 atoms): 917 to 4,381 s each on 32 vCPUs (AMD EPYC, Intel Xeon).", "PBEsol single point of a partly opened cut, in VASP (26 atoms): 1,198 s on 32 vCPUs (AMD EPYC).", "RPBE relaxation of the crystal, in VASP (1 atoms): 33 s on 16 vCPUs (AMD EPYC).", "RPBE single point of the closed cell, in VASP (26 atoms): 605 s on 32 vCPUs (Intel Xeon).", "RPBE single point of a slab, in VASP, 4 runs (26 to 52 atoms): 915 to 14,479 s each on 32 vCPUs (AMD EPYC, Intel Xeon).", "RPBE single point of a partly opened cut, in VASP (26 atoms): 1,959 s on 32 vCPUs (AMD EPYC).", "r²SCAN+rVV10 single point of the closed cell, in VASP (26 atoms): 1,643 s on 32 vCPUs (AMD EPYC).", "r²SCAN+rVV10 single point of a slab, in VASP, 4 runs (26 to 52 atoms): 1,960 to 9,687 s each on 32 vCPUs (AMD EPYC).", "r²SCAN+rVV10 single point of a partly opened cut, in VASP (26 atoms): 3,277 s on 32 vCPUs (AMD EPYC).", "a search of faces in a wider cell on the learned potential PET-MAD, 3 runs (52 atoms): 241 to 507 s each on 16 vCPUs (AMD EPYC, Intel Xeon).", "r²SCAN phonons and stiffness of the unstrained crystal, in VASP (32 atoms): 2,692 s on 32 vCPUs (AMD EPYC)."]}